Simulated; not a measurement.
{"material": "amorphous Nb₅₃Si₂₄Ti₂₃ oxide", "family": "optical oxide films and glasses", "design": {"base": "Nb", "second": "Ti", "second_percent": 23, "third": "Si", "third_percent": 24, "fourth": null, "fourth_percent": 0}, "nominal_atomic_percent": {"Nb": 16.23, "O": 69.37, "Si": 7.35, "Ti": 7.04}, "method": "One cell of this glass, which learned potentials quenched from the melt and DFT then relaxed. One cell's values scatter about the glass's. Springs kept the hot anions from pairing. So fast a quench leaves more disorder than a real glass has, and the composition may really crystallise or unmix. VASP then calculated the cells in r²SCAN+rVV10 at one k-point, without spin. A cell counts as relaxed if no force is over 0.15 eV/Å. A learned potential proposes how the ions follow a strain or a field, and directions in which it slides are pinned. That can leave one cell's modulus a fifth too high. The moduli are Voigt's averages, an upper bound. Neighbours are counted within 1.32 times the cation's usual distance to its three nearest anions, and their means are over the cations. The mean bond length averages each kind of bond's median. The formation energy is from the elements' crystals and molecules, whose runs had their own cutoff and k-meshes, with no correction. The electrons' responses are plain r²SCAN's. The spectrum is of independent electrons on a finer mesh, with the empty bands raised by HSE06's shift. Tauc's line is fitted where α is 30,000 to 200,000 per cm, and no gap is given where it ends well below the cells' lowest transitions. The index is at 633 nm, from ε∞ in a finite field, with that spectrum's dispersion.", "check_against_measurements": {"summary": "Against measurements on dense films and bulk glasses of oxides and oxynitrides, this method's mean error, and its root-mean-square error in a change, were: density 1% low and 5% (45 cases); Young's modulus 18% low and 21% (29 cases); index 1% high and 3% (34 cases); dielectric constant κ 3% low and 37% (76 cases); Tauc gap 13% low and 23% (31 cases, and 1 with no value). Over amorphous materials of all sorts, they were 1% high and 2% for 50 bond lengths, and 1% high and 13% for 53 coordination numbers. No formation energy or thermal conductivity was compared.", "properties": {"density": {"bar": "met", "least_change_taken_as_resolved": "12%"}, "Young's modulus": {"bar": "missed, with an error in a change of 21% (23% among films), against a bar of 11% and 64% for predicting no change", "least_change_taken_as_resolved": "26%"}, "refractive index": {"bar": "missed, with an error in a change of 4.1% among films, against a bar of 3.5% and 19% for predicting no change", "least_change_taken_as_resolved": "7%"}, "dielectric constant κ": {"bar": "missed, with an error in a change of 37% (45% among films), against a bar of 15% and 90% for predicting no change", "least_change_taken_as_resolved": "57%"}, "Tauc gap": {"bar": "missed, with an error in a change of 23%, against a bar of 9% and 39% for predicting no change", "least_change_taken_as_resolved": "26%"}, "mean bond length": {"bar": "missed, with an error in a change of 2.7% among films, against a bar of 2% and 22% for predicting no change", "least_change_taken_as_resolved": "4%"}, "mean coordination number": {"bar": "missed, with an error in a change of 13% (15% among films), against a bar of 10% and 69% for predicting no change", "least_change_taken_as_resolved": "17%"}}}, "atoms_in_the_cell": {"Nb": 16, "O": 68, "Si": 7, "Ti": 7}, "density_g_per_cm3": 3.618, "youngs_modulus_gpa": 66.662, "mean_coordination": 5.0, "mean_bond_length_angstrom": 1.854, "formation_energy_ev_per_atom": -2.951, "static_dielectric_constant": 16.05, "refractive_index": 2.016, "tauc_gap_ev": 4.511, "bulk_modulus_gpa": 41.842, "shear_modulus_gpa": 27.0, "electronic_dielectric_constant": 3.873, "hse06_gap_between_levels_at_gamma_ev": 4.4, "failures": [], "structure_from_the_learned_potential": {"cubic_cell_side_angstrom": 11.231, "positions_angstrom": {"Nb": [[8.527, 9.904, 4.872], [1.522, 3.31, 5.803], [6.65, 2.232, 8.153], [4.155, 8.717, 1.107], [8.26, 4.916, 6.238], [10.543, 6.643, 0.232], [9.025, 0.832, 10.503], [6.868, 6.981, 0.351], [5.924, 6.381, 3.556], [2.098, 9.763, 9.239], [5.748, 10.463, 9.981], [10.672, 7.849, 5.159], [2.269, 6.256, 10.096], [9.999, 1.956, 4.616], [5.604, 0.958, 4.948], [10.949, 4.51, 8.886]], "O": [[4.745, 10.374, 5.756], [10.907, 8.485, 11.223], [3.932, 5.612, 10.424], [10.024, 6.043, 4.691], [7.409, 0.031, 10.848], [5.062, 5.786, 5.118], [5.071, 7.221, 1.843], [5.376, 4.787, 2.661], [11.193, 7.216, 6.872], [10.372, 6.761, 2.05], [2.177, 0.439, 2.357], [4.533, 10.652, 0.635], [9.702, 0.046, 4.406], [10.382, 1.433, 6.489], [0.404, 9.105, 8.661], [3.183, 9.163, 2.657], [9.163, 8.074, 8.515], [1.781, 0.102, 8.271], [8.218, 1.976, 8.981], [3.149, 4.222, 5.589], [5.603, 0.879, 9.012], [9.863, 9.304, 6.145], [6.316, 5.343, 11.172], [1.232, 6.097, 0.385], [5.886, 2.578, 3.986], [9.081, 4.487, 2.121], [9.157, 2.408, 0.309], [2.643, 9.417, 7.025], [2.74, 7.677, 8.706], [9.442, 4.852, 7.749], [5.9, 8.666, 11.187], [5.725, 8.185, 4.36], [2.871, 6.755, 6.217], [6.726, 9.522, 8.816], [10.1, 10.993, 0.409], [7.014, 10.911, 4.357], [11.158, 2.661, 8.978], [8.991, 3.386, 5.202], [1.722, 1.818, 6.813], [7.163, 9.199, 6.302], [1.908, 10.997, 4.967], [8.658, 6.998, 11.09], [4.491, 5.366, 7.716], [6.571, 6.817, 9.174], [9.054, 8.397, 3.918], [10.287, 4.813, 10.586], [0.377, 9.797, 2.127], [6.941, 3.939, 6.965], [7.725, 6.677, 6.654], [4.033, 1.429, 5.898], [6.76, 1.341, 6.47], [4.719, 0.297, 3.324], [7.495, 6.855, 2.227], [0.042, 6.669, 9.335], [10.139, 0.225, 9.047], [4.936, 8.101, 6.967], [1.666, 4.763, 9.176], [1.374, 10.42, 10.881], [7.006, 2.921, 1.656], [3.986, 10.0, 9.362], [4.426, 2.472, 1.715], [2.906, 8.145, 11.171], [0.536, 4.354, 6.82], [5.779, 3.55, 9.241], [0.885, 8.534, 4.348], [0.475, 2.715, 4.291], [9.23, 2.021, 2.863], [7.527, 5.553, 4.31]], "Si": [[3.932, 5.498, 6.213], [5.614, 9.007, 5.756], [3.313, 7.969, 7.187], [0.084, 9.945, 0.561], [5.647, 3.206, 2.489], [10.747, 7.827, 8.303], [8.611, 2.984, 1.73]], "Ti": [[5.419, 5.286, 9.346], [7.456, 7.926, 7.973], [9.023, 6.004, 3.103], [2.868, 0.041, 6.379], [0.071, 1.129, 7.99], [1.733, 10.099, 3.283], [3.875, 0.728, 1.881]]}}, "structure_relaxed_by_dft": {"cubic_cell_side_angstrom": 11.255, "positions_angstrom": {"Nb": [[8.554, 9.923, 4.897], [1.513, 3.324, 5.821], [6.655, 2.239, 8.167], [4.161, 8.731, 1.114], [8.301, 4.941, 6.249], [10.569, 6.661, 0.229], [9.048, 0.84, 10.513], [6.889, 6.991, 0.334], [5.937, 6.393, 3.558], [2.1, 9.794, 9.26], [5.765, 10.48, 10.005], [10.697, 7.868, 5.163], [2.278, 6.279, 10.117], [10.009, 1.966, 4.616], [5.617, 0.945, 4.967], [10.975, 4.509, 8.917]], "O": [[4.76, 10.39, 5.757], [10.926, 8.508, 11.243], [3.953, 5.64, 10.425], [10.033, 6.059, 4.706], [7.434, 0.034, 10.858], [5.053, 5.807, 5.111], [5.087, 7.242, 1.854], [5.403, 4.79, 2.663], [11.217, 7.246, 6.884], [10.374, 6.787, 2.053], [2.186, 0.441, 2.375], [4.571, 10.661, 0.638], [9.719, 0.052, 4.417], [10.403, 1.449, 6.497], [0.412, 9.127, 8.69], [3.19, 9.196, 2.66], [9.188, 8.089, 8.53], [1.778, 0.114, 8.294], [8.224, 1.991, 9.001], [3.155, 4.216, 5.638], [5.628, 0.872, 9.034], [9.888, 9.33, 6.16], [6.337, 5.348, 11.198], [1.232, 6.135, 0.384], [5.883, 2.569, 4.001], [9.079, 4.489, 2.122], [9.179, 2.417, 0.302], [2.643, 9.447, 7.046], [2.743, 7.704, 8.728], [9.483, 4.884, 7.763], [5.898, 8.667, 11.198], [5.758, 8.198, 4.371], [2.875, 6.776, 6.24], [6.733, 9.531, 8.834], [10.123, 11.021, 0.391], [7.026, 10.923, 4.397], [11.161, 2.65, 8.991], [9.02, 3.416, 5.206], [1.728, 1.815, 6.808], [7.182, 9.209, 6.327], [1.916, 11.028, 4.981], [8.678, 7.005, 11.102], [4.518, 5.39, 7.721], [6.596, 6.827, 9.197], [9.088, 8.424, 3.931], [10.323, 4.827, 10.627], [0.38, 9.831, 2.13], [6.991, 3.96, 6.991], [7.74, 6.697, 6.672], [4.059, 1.424, 5.957], [6.782, 1.356, 6.481], [4.739, 0.28, 3.331], [7.516, 6.862, 2.217], [0.039, 6.688, 9.355], [10.14, 0.215, 9.042], [4.944, 8.128, 6.986], [1.661, 4.766, 9.23], [1.384, 10.434, 10.911], [7.013, 2.907, 1.665], [3.994, 10.027, 9.394], [4.427, 2.458, 1.738], [2.907, 8.16, 11.198], [0.552, 4.37, 6.867], [5.781, 3.556, 9.255], [0.89, 8.553, 4.357], [0.466, 2.716, 4.311], [9.248, 2.025, 2.866], [7.539, 5.593, 4.32]], "Si": [[3.936, 5.515, 6.222], [5.636, 9.024, 5.77], [3.317, 7.996, 7.207], [0.083, 9.969, 0.559], [5.656, 3.2, 2.502], [10.776, 7.847, 8.322], [8.62, 2.979, 1.725]], "Ti": [[5.44, 5.299, 9.352], [7.476, 7.943, 7.989], [9.04, 6.008, 3.099], [2.865, 0.055, 6.4], [0.055, 1.12, 7.998], [1.736, 10.132, 3.291], [3.891, 0.71, 1.886]]}}, "run_times": ["melt and quench on the learned potential PET-MAD-S 1.6 (with VASP's single points, to correct its pressure), 6 runs (98 to 101 atoms): 3,197 to 6,183 s each on 4 vCPUs (AMD EPYC, Intel Xeon).", "r²SCAN+rVV10 relaxation in VASP, 6 runs (98 to 101 atoms): 350 to 4,234 s each on 16 vCPUs (AMD EPYC, Intel Xeon).", "r²SCAN response to a field in VASP, 4 runs (98 to 101 atoms): 1,485 to 3,990 s each on 16 vCPUs (AMD EPYC, Intel Xeon).", "r²SCAN+rVV10 force constants in VASP, 4 runs (98 to 101 atoms): 607 to 832 s each on 16 vCPUs (AMD EPYC, Intel Xeon).", "r²SCAN+rVV10 elastic constants in VASP, 6 runs (98 to 101 atoms): 972 to 1,592 s each on 16 vCPUs (AMD EPYC, Intel Xeon).", "HSE06 levels in VASP, 4 runs (98 to 101 atoms): 172 to 304 s each on 16 vCPUs (AMD EPYC, Intel Xeon).", "r²SCAN optical spectrum in VASP, 4 runs (98 to 101 atoms): 539 to 1,263 s each on 16 vCPUs (AMD EPYC, Intel Xeon).", "r²SCAN response to a field in VASP (again, by damped steps, as the Born charges had missed their sum rule) (98 atoms): 5,370 s on 16 vCPUs (AMD EPYC)."]}